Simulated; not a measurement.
{"formula": "Mg2Se3O8", "space_group": "C2/c", "property": "lattice thermal conductivity", "of": {"temperature_K": 300}, "method": {"name": "the phonons' Boltzmann equation with three-phonon, four-phonon and isotope scattering, and wave-like tunnelling between branches, on forces from r²SCAN", "program": "The DFT code, phono3py 4.13 and FourPhonon 1.3, with our own scripts for the force constants", "known_error": "In our test of r²SCAN near 300 K on 7 crystals with such strongly damped phonons, it was typically a factor of 1.4 from the measured value, and mostly too low."}, "notes": ["The crystal is taken as perfectly ordered, and any mixing of its elements on one kind of site, as in a solid solution, would usually lower the conductivity, and greatly if their masses differ widely.", "The conductivity is a mean over directions, for the perfect lattice as it is at 0 K, whether or not that survives to this temperature.", "The force constants were fitted to the forces in 70 randomly displaced supercells, with Born charges found by perturbation theory with r²SCAN.", "The strongest bonds set the cubic forces' share, which says little of a loosely held atom.", "The carriers' medians are weighted by the heat that each mode carries, and that of the free path needn't be the product of the other two. These medians follow whichever modes still carry the heat, so more scattering can raise them.", "Branches are counted from the lowest at each wavevector.", "The phonons' mesh has 270 wavevectors, and a listed mode's share of the heat is that of all its equivalent wavevectors together. The modes nearest Γ also stand for the longer waves that the mesh misses, so their shares, and those of the lowest frequencies, depend on the mesh. The four-phonon rates are sampled at random, so the lifetime and share of a mode that is scattered mostly that way can be far off.", "Tunnelling between branches is in the conductivity, and is left out of the shares of the heat and of the medians.", "An element's sites are numbered in the order in which the structure lists them.", "Wavevectors q are in the reciprocal axes of the conventional cell.", "The remaining notes are on the crystal's structure and ground state.", "The gap in r²SCAN is typically 20 to 30% too narrow, by our tests."], "caution": "Some of these results are doubtful; see the notes after them.", "values": {"conductivity_W_per_m_K": 1.7, "conductivity_by_axis_W_per_m_K": {"a": 1.9, "b": 1.4, "c": 1.9}, "principal_conductivities_W_per_m_K": [1.4, 1.4, 2.3], "isotopically_pure_conductivity_W_per_m_K": 1.7, "conductivity_in_100_nm_grains_W_per_m_K": 1.5, "conductivity_by_axis_within_one_100_nm_grain_W_per_m_K": {"a": 1.7, "b": 1.1, "c": 1.7}, "frequency_below_which_heat_is_carried_in_100_nm_grains_cm-1": {"50%": 58, "90%": 267}, "percent_of_heat_by_the_lowest_three_branches_in_100_nm_grains": 55, "lattice_thermal_diffusivity_mm2_per_s": 0.79, "isochoric_heat_capacity_MJ_per_m3_K": 2.14, "heat_carriers": {"median_free_path_nm": 11, "median_speed_km_per_s": 2.5, "median_lifetime_ps": 4.2, "percent_of_heat_capacity_that_carries_half_the_heat": 0.85}, "frequency_below_which_heat_is_carried_cm-1": {"50%": 47, "90%": 246}, "percent_of_heat_by_frequency_cm-1": {"0 to 50": 52, "50 to 100": 23, "100 to 150": 8, "150 to 200": 4, "200 to 250": 4, "250 to 300": 4, "300 to 350": 2, "over 350": 4}, "percent_of_heat_by_branch": {"1": 21, "2": 22, "3": 19, "4": 5, "5": 4, "6": 2, "7 to 78": 27}, "modes_that_carry_the_most_heat": [{"branch": 3, "at": "q = (0, 1/9, 0)", "equivalent_wavevectors": 2, "frequency_cm-1": 34, "speed_km_per_s": 4.3, "lifetime_ps": 27, "percent_of_heat": 6.1}, {"branch": 3, "at": "q = (0, 0, 1/5)", "equivalent_wavevectors": 2, "frequency_cm-1": 30, "speed_km_per_s": 5.0, "lifetime_ps": 12, "percent_of_heat": 2.7}, {"branch": 2, "at": "q = (0, 1/9, 1/5)", "equivalent_wavevectors": 4, "frequency_cm-1": 30, "speed_km_per_s": 3.2, "lifetime_ps": 12, "percent_of_heat": 2.4}, {"branch": 2, "at": "q = (0, 0, 1/5)", "equivalent_wavevectors": 2, "frequency_cm-1": 19, "speed_km_per_s": 3.3, "lifetime_ps": 24, "percent_of_heat": 2.4}, {"branch": 1, "at": "q = (1/3, 0, −1/5)", "equivalent_wavevectors": 2, "frequency_cm-1": 24, "speed_km_per_s": 2.7, "lifetime_ps": 22, "percent_of_heat": 2.2}, {"branch": 2, "at": "q = (1/3, 0, −1/5)", "equivalent_wavevectors": 2, "frequency_cm-1": 31, "speed_km_per_s": 3.2, "lifetime_ps": 15, "percent_of_heat": 2.2}, {"branch": 1, "at": "q = (0, 1/9, 0)", "equivalent_wavevectors": 2, "frequency_cm-1": 14, "speed_km_per_s": 2.0, "lifetime_ps": 39, "percent_of_heat": 1.9}, {"branch": 3, "at": "q = (1/3, 0, 0)", "equivalent_wavevectors": 2, "frequency_cm-1": 42, "speed_km_per_s": 4.4, "lifetime_ps": 5.7, "percent_of_heat": 1.7}], "heat_capacity_weighted_anharmonic_linewidth_percent_of_frequency": 4.6, "cubic_forces_at_classical_thermal_displacements_percent_of_harmonic": 14, "four_phonon_percent_of_heat_carrying_phonons_scattering": 19, "tunnelling_percent_of_conductivity": 29}, "structure": {"cell": {"a": 12.593, "b": 5.251, "c": 11.558, "beta": 100.65}, "sites": [["Mg", "8f", 0.2355, 0.1637, 0.3567], ["Se", "4e", 0, 0.8831, 0.25], ["Se", "8f", 0.1463, 0.1405, 0.0682], ["O", "8f", 0.0773, 0.0771, 0.344], ["O", "8f", 0.1129, 0.1378, 0.637], ["O", "8f", 0.2035, 0.3171, 0.1875], ["O", "8f", 0.2421, 0.4929, 0.4664]], "relaxed_in": "r²SCAN", "starting_structure": "a guess, made by putting other elements into another crystal's structure, and relaxing or resizing it with learned potentials"}, "ground_state": {"method": "r²SCAN", "program": "dft", "energy_above_hull_meV_per_atom": 21, "magnetic_order": "none"}, "notes_on_the_results": {"notes": ["The direction of the lowest principal value lies along b.", "The conductivity would be 22% higher without four-phonon scattering, and 1% lower in the relaxation-time approximation.", "Our own correction for the longest sound waves, which phono3py's mesh samples poorly, gives 11% of the conductivity.", "The grains' walls are taken to scatter every phonon. The conductivity in grains includes 0.48 W/(m K) of tunnelling, which was calculated again with the walls' scattering added to the modes' widths. The values by axis within one grain include tunnelling.", "Tunnelling isn't calculated again for the mean values without four-phonon scattering and with one isotope of each element, but is held at 0.48 W/(m K).", "By the fitted force constants, the lowest optical mode at Γ is 37 cm⁻¹, with 69% of its kinetic energy on Se (52% on Se1 and 17% on Se2) and 27% on O; and the lowest mode of the waves that double the cell, at the zone-boundary point q = (1, 0, 0), is 31 cm⁻¹, with 58% of its kinetic energy on Se (47% on Se2 and 11% on Se1), 30% on O and 12% on Mg. Under 40 cm⁻¹ the fit can be off by tens of cm⁻¹, and can hide a weak instability. A mode can be low because its atoms are heavy, so these shares needn't show which atom is held most loosely.", "At 300 K its phonons are strongly damped. Heat then also shifts their frequencies, which is left out, and can change the value by a third or more.", "A separate calculation of its harmonic spectrum, by frozen waves, found no imaginary mode at its own wavevectors.", "The remaining notes are on the crystal's structure and ground state.", "Learned potentials relaxed some other structures of this formula and put them higher, and DFT didn't calculate them, so one may still be lower."]}, "run_times": {"this_property": ["Drawing of randomly displaced supercells: 3 s on 4 vCPUs (AMD EPYC).", "r²SCAN single point, 72 runs: from 7 s (78 atoms, 4 k-points) to 36 s (130 atoms, 6 k-points) on 16 vCPUs, summing to 18 min.", "r²SCAN single point, 2 runs (78 atoms, 2 k-points): 13 s each on 4 vCPUs (AMD EPYC).", "r²SCAN DFPT permittivity and Born charges with their ground state (26 atoms, 24 k-points, further k-points of its own for the field's response): 18 s on 16 vCPUs (AMD EPYC).", "phono3py and FourPhonon, phonon Boltzmann transport with three-phonon scattering and randomly sampled four-phonon processes, after a fit of force constants to given forces (26 atoms, 270 three-phonon q-points): 9.4 min on 16 vCPUs (Intel Xeon).", "Together these used 7.3 vCPU-hours."]}}